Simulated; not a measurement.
{"formula": "LiAgBr3", "space_group": "Cc", "property": "orbital make-up of the electronic states", "method": {"name": "r²SCAN+rVV10, with Löwdin's projections of the states", "program": "our DFT code", "known_error": "In our tests on 61 crystals, our DFT code and VASP agreed within 0.05 eV on a centre and 1 point on a share nine times in ten, but another choice of orbitals often changes a share by 10 to 60% of itself, and typically moves a centre by 0.1 eV, or by 0.3 for an early metal's d and 0.7 for a metal's p."}, "notes": ["Our DFT code projects the states on free atoms' orbitals, made orthogonal by Löwdin's method, and our own script averages over energy, so counts and shares are approximate.", "A shell's centre is the mean energy of the middle 80% of its filled states, over all its element's atoms, and its marks are the means around their 10% and 90% points. Its count includes its share of the bonds, so a formally empty shell has one too.", "Energies are from the Fermi level, and states are counted down to −12 eV, or −17 for Br 4p. A shell may have gaps between its marks, so its centre is a mean and needn't be a level. Weight in a distant band can pull a mark far out, and the centre too.", "Densities of states are of both spins, and are converged to about 5%, except beside narrow peaks and in dips. Those at the Fermi level are averaged over about 0.1 eV, so beside a steep edge they take in its tail.", "The rest of the states lies in shells that aren't named, such as most elements' outer s, or in no orbital, as between the atoms. Most metals' empty p shells aren't projected on, so their neighbours' counts and shares take in part of that weight.", "These states are calculated without spin–orbit coupling, which would split Br 4p."], "caution": "The crystal's structure or ground state is in some doubt; see the notes after the results.", "values": {"filled_shells": {"Ag 4d": {"electrons_per_atom": 9.6, "centre_eV": -3.62, "lower_mark_eV": -4.7, "upper_mark_eV": -1.6}, "Br 4p": {"electrons_per_atom": 5.5, "centre_eV": -2.2, "lower_mark_eV": -4.4, "upper_mark_eV": -0.7}}, "states_at_the_fermi_level_per_eV_per_atom": 0.37, "mean_states_per_eV_per_atom_in_ranges_from_the_fermi_level": {"−1.5 to 0 eV": 0.89, "−0.3 to 0 eV": 0.47, "0 to 0.3 eV": 0.5, "0 to 1.5 eV": 0.13}, "shares_at_the_fermi_level_percent": {"Br 4p": 71, "Ag 4d": 27, "the rest": 2}, "states_at_the_fermi_level_per_eV_per_atom_of_its_element": {"Ag 4d": 0.5, "Br 4p": 0.44}}, "structure": {"cell": {"a": 11.355, "b": 6.969, "c": 7.209, "beta": 120.19}, "sites": [["Li", "4a", 0, 0.2405, 0], ["Ag", "4a", 0.1831, 0.25, 0.5569], ["Br", "4a", 0.0957, 0.4238, 0.7816], ["Br", "4a", 0.2534, 0.0993, 0.2959], ["Br", "4a", 0.4344, 0.3936, 0.7959]], "relaxed_in": "r²SCAN+rVV10", "starting_structure": "a calculated one from the Alexandria database"}, "ground_state": {"method": "r²SCAN+rVV10", "program": "our DFT code", "energy_above_hull_meV_per_atom": 34, "magnetic_order": "none"}, "notes_on_the_results": {"notes": ["Within 1.5 eV of the Fermi level the density of states, per eV and atom and averaged over about 0.1 eV, is highest (1.37) at −1.00 eV. It stays above half of that from −2.88 to −0.53 eV, which reaches beyond those 1.5 eV. Within 1.5 eV of the Fermi level it is lowest (0.000) at the upper end of that range.", "The remaining notes are on the crystal's structure and ground state.", "By the formula's charges, there are holes on its Ag or its anions, which r²SCAN+rVV10 may spread too far. So the real crystal may have moments or a gap, as most other salts with such holes do in our calculations."]}, "run_times": {"this_property": ["Our DFT code, r²SCAN+rVV10 single point with density of states (10 atoms, 6×6×6 k-mesh, 1,584-point k-mesh for the density of states): 32 s on 16 vCPUs (AMD EPYC)."]}}